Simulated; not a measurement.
{"formula": "ZnSe2", "space_group": "Pa-3", "property": "Seebeck coefficient against doping and temperature", "of": {"carriers": "holes"}, "method": {"name": "Boltzmann equation at a constant relaxation time, on HSE06's bands with spin–orbit coupling, as our own script fitted them to its levels and r²SCAN's", "program": "The DFT code and BoltzTraP2 26.3.1", "known_error": "In our only tests with gaps over 1 eV in r²SCAN, on three oxides and TiCoSb, whose gaps reach 2.2 eV, it fell short of all 14 measured coefficients, typically by a third."}, "notes": ["BoltzTraP2 interpolated the bands from 231 k-points that symmetry leaves distinct, and misses further points near the edges by about 4 meV.", "Each mass is that of one parabolic band with as many holes and the same conductivity or Seebeck coefficient.", "While one sign of carrier conducts, the coefficient depends on how the relaxation time changes with energy, and not on its length. The second set of values has scattering in proportion to the density of states, which in doped crystals missed measurements by more, nearly always falling short, and sometimes had the wrong sign.", "The highest power factor is sought among the dopings of 10¹⁷ to 10²¹ per cm³ that give the coefficient the carriers' own sign, and leave the Fermi level within 0.5 eV of the gap.", "Doping only moves the Fermi level in the static crystal's bands, which is crude at 10²¹ per cm³. Phonon drag and polarons are left out, and whether the crystal can be so doped or so heated isn't calculated.", "The remaining notes are on the crystal's structure and ground state.", "The gap in r²SCAN is typically 20 to 30% too narrow, by our tests."], "caution": "Some of these results are doubtful; see the notes after them.", "structure": {"cell": {"a": 6.307}, "sites": [["Zn", "4a", 0, 0, 0], ["Se", "8c", 0.3917, 0.3917, 0.3917]], "relaxed_in": "r²SCAN", "starting_structure": "a calculated one from the Materials Project"}, "values": {"net_doping_per_cm3": [1e+18, 1e+19, 1e+20, 1e+21], "seebeck_coefficient_microvolt_per_K": {"300 K": [542, 345, 160, 41], "600 K": [630, 432, 238, 78], "900 K": [679, 481, 285, 108]}, "seebeck_coefficient_with_scattering_by_density_of_states_microvolt_per_K": {"300 K": [491, 297, 123, 25], "600 K": [584, 386, 196, 49], "900 K": [634, 436, 241, 72]}, "conductivity_over_relaxation_time_1e18_per_ohm_m_s": {"300 K": [0.067, 0.67, 6.5, 57], "600 K": [0.063, 0.63, 6.2, 55], "900 K": [0.059, 0.59, 5.9, 53]}, "undoped_seebeck_coefficient_microvolt_per_K": {"900 K": 125}, "undoped_seebeck_coefficient_with_scattering_by_density_of_states_microvolt_per_K": {"900 K": 329}, "undoped_conductivity_over_relaxation_time_1e18_per_ohm_m_s": {"900 K": 0.00082}, "undoped_carriers_of_each_sign_per_cm3": {"900 K": 7800000000000000.0}, "fermi_level_below_the_valence_band_top_eV": {"300 K": [-0.1, -0.04, 0.04, 0.23], "600 K": [-0.25, -0.13, 0.0, 0.23], "900 K": [-0.43, -0.25, -0.06, 0.21]}, "conductivity_mass_in_electron_masses": {"300 K": [0.42, 0.42, 0.43, 0.5], "600 K": [0.45, 0.45, 0.46, 0.51], "900 K": [0.48, 0.48, 0.48, 0.54]}, "seebeck_mass_in_electron_masses": {"300 K": [1.5, 1.5, 1.5, 1.4], "600 K": [1.4, 1.4, 1.4, 1.4], "900 K": [1.4, 1.4, 1.4, 1.3]}, "highest_power_factor_over_relaxation_time_1e10_W_per_m_K2_s": {"300 K": 17, "600 K": 43, "900 K": 68}, "doping_at_that_power_factor_per_cm3": {"300 K": 1e+20, "600 K": 3e+20, "900 K": 5e+20}, "seebeck_coefficient_at_that_power_factor_microvolt_per_K": {"300 K": 139, "600 K": 148, "900 K": 157}, "gap_of_these_bands_eV": 1.64}, "ground_state": {"method": "r²SCAN", "program": "dft", "energy_above_hull_meV_per_atom": 135, "magnetic_order": "none"}, "notes_on_the_results": {"notes": ["The bands are r²SCAN's, corrected by a fit to HSE06's own levels at 34 k-points. Near the edges the fit misses a point that is left out of it by about 2 meV, on average.", "The bands have a gap of 1.64 eV, against a gap of 1.13 eV in r²SCAN with spin–orbit coupling.", "Within 0.3 eV of their top, the valence bands have maxima at Γ (one valley, shared by 2 bands).", "The undoped values hang on the gap, and the coefficient above all on the assumption that electrons and holes have the same relaxation time. At 900 K they hold only for a perfect crystal, since a real one's defects can outnumber so few carriers. At 900 K the coefficient can be tens of μV/K off, since the sums count no state over 18 kT from the Fermi level. At 300 and 600 K the gap is too wide for the sums to give them."]}, "run_times": {"this_property": ["r²SCAN+SOC single point with band energies, 6 runs (12 atoms, 54 k-points): from 16 s (bands at 22 k-points) to 34 s (bands at 58 k-points) on 16 vCPUs, summing to 2.2 min.", "r²SCAN+SOC single point with band energies, 2 runs (12 atoms, 54 k-points, bands at 4 k-points): 18 to 20 s each on 4 vCPUs (AMD EPYC).", "Gaussian-process model of a hybrid's correction to the bands, 3 runs: 1 to 2 s each on 4 vCPUs (AMD EPYC), summing to 5 s.", "HSE06+SOC single point with band energies, 5 runs (12 atoms, 3×3×3 k-mesh, bands at 6 k-points, light settings): 69 to 77 s each on 32 vCPUs (AMD EPYC), summing to 6.2 min.", "BoltzTraP2, band interpolation and Boltzmann transport (12 atoms, 9 bands, 231 irreducible k-points): 4 s on 4 vCPUs (AMD EPYC).", "BoltzTraP2, band interpolation and search for valleys (12 atoms, 9 bands, 231 irreducible k-points): 2 s on 4 vCPUs (AMD EPYC).", "Together these used 4.0 vCPU-hours."]}}